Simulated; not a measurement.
{"formula": "Ge8Te7Se", "space_group": "R3m", "property": "vacancy", "of": {"defect": "Se vacancy", "charge": 0}, "method": {"name": "r²SCAN+rVV10 supercell, relaxed in a fixed cell", "program": "dft", "known_error": "In 25 pure metals the vacancy's energy was 0.3 eV from the measured one on average and up to 1.1 eV off, and five vacancies other than O's in compounds with a gap were 0.2 to 1.1 eV too low; no alloy or metallic compound was checked, and of magnetic compounds only two oxides, whose O vacancies were 0.3 and 0.9 eV too high."}, "notes": ["It is in a supercell of 64 atoms that repeats every 12.0 Å.", "In the compound the chemical potential of Se is at most its element's, and wherever it is lower, the vacancy costs less by as much.", "Only the neutral defect was calculated, though in a crystal with a gap a charged one may cost less.", "The values leave out spin–orbit coupling."], "caution": "Some of these results are doubtful; see the notes after them.", "structure": {"cell": {"a": 8.284, "c": 21.624}, "sites": [["Ge", "3a", 0, 0, 0], ["Ge", "3a", 0, 0, 0.4993], ["Ge", "9b", 0.1585, 0.8415, 0.8318], ["Ge", "9b", 0.1654, 0.8346, 0.334], ["Te", "3a", 0, 0, 0.2663], ["Te", "9b", 0.1665, 0.8335, 0.0991], ["Te", "9b", 0.1666, 0.8334, 0.5991], ["Se", "3a", 0, 0, 0.7716]], "relaxed_in": "r²SCAN+rVV10", "starting_structure": "an ordered model of a disordered alloy, made by putting other elements into a structure from the Materials Project or the Crystallography Open Database and relaxing it with the learned potential PET-OMat"}, "values": {"formation_energy_with_its_atom_put_in_its_element_eV": 2.35, "element_as": "trigonal Se (space group P3_121)", "change_of_net_moment_muB": 0.0}, "ground_state": {"method": "r²SCAN+rVV10", "program": "dft", "energy_above_hull_meV_per_atom": 37, "magnetic_order": "none"}, "notes_on_the_results": {"notes": ["With no atom moved, it would take 3.06 eV in a run without spin, and perhaps far less with spin.", "Relaxing moves the nearest atoms: 3 Ge by between 0.59 Å inwards and 0.40 Å outwards. The distances that shorten by 0.4 Å or more, to under 3.6 Å, are 2 Ge–Te from 3.33 to 2.77 Å, 1 Ge–Te from 3.20 to 2.80 Å and 3 Ge–Ge from 4.23 to 2.89 Å. Further out, 2 Ge move by 0.8 to 0.9 Å.", "The crystal's gap in r²SCAN+rVV10 is 0.43 eV, and the vacancy leaves no level deep in it, and no free electrons or holes. Its filled levels lie in the valence band or near it, so any electrons that it frees lie that low, which doesn't rule out a deep donor.", "A learned potential (PET-OMat) gave DFT its first guess. It also pushed the atoms around this vacancy to look for other minima, and the lowest that it reached in that way led DFT to the form that counts. Such a search can miss a still lower one. Also relaxed: the same site from its first guess, 0.63 eV higher (its largest move is Ge's 0.24 Å).", "The remaining notes are on the crystal's structure and ground state.", "In r²SCAN+rVV10, a gap as narrow as this crystal's is often half the real one, or less."]}, "run_times": {"this_property": ["The learned potential PET-OMat, relaxations of a supercell with a vacancy (63 atoms, 1 defect position): 46 s on 16 vCPUs (AMD EPYC).", "r²SCAN+rVV10 relaxation in a fixed cell, 3 runs (2×2×2 k-mesh): from 54 s (63 atoms, 5 steps) to 2.6 min (63 atoms, 12 steps) on 16 vCPUs (AMD EPYC), summing to 4.8 min.", "r²SCAN+rVV10 single point, 7 runs: from 20 s (63 atoms, 2×2×2 k-mesh) to 4.5 min (64 atoms, 32 k-points) on 16 vCPUs, summing to 12 min.", "r²SCAN+rVV10 single point, 2 runs (16 atoms): 20 s (32 k-points) and 52 s (128 k-points) on 4 vCPUs (Intel Xeon).", "Together these used 4.8 vCPU-hours.", "Its runs, timed or not, include those on the perfect crystal, but not any shared ones behind its element's energy."]}}